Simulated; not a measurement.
{"formula": "La3BiO7", "space_group": "Cmcm", "property": "Seebeck coefficient against doping and temperature", "of": {"carriers": "holes"}, "method": {"name": "Boltzmann equation at a constant relaxation time, on r²SCAN's bands with spin–orbit coupling", "program": "The DFT code and BoltzTraP2 26.3.1"}, "notes": ["BoltzTraP2 interpolated the bands from 102 k-points that symmetry leaves distinct, and misses further points near the edges by about 1 meV.", "Each mass is that of one parabolic band with as many holes and the same conductivity or Seebeck coefficient.", "The values without an axis are for grains of all orientations side by side.", "While one sign of carrier conducts, the coefficient depends on how the relaxation time changes with energy, and not on its length. The second set of values has scattering in proportion to the density of states, which in doped crystals missed measurements by more, nearly always falling short, and sometimes had the wrong sign.", "The highest power factor is sought among the dopings of 10¹⁷ to 10²¹ per cm³ that give the coefficient the carriers' own sign, and leave the Fermi level within 0.5 eV of the gap.", "Doping only moves the Fermi level in the static crystal's bands, which is crude at 10²¹ per cm³. Phonon drag and polarons are left out, and whether the crystal can be so doped or so heated isn't calculated.", "The remaining notes are on the crystal's structure and ground state.", "The gap in r²SCAN is typically 20 to 30% too narrow, by our tests."], "caution": "Some of these results are doubtful; see the notes after them.", "structure": {"cell": {"a": 7.856, "b": 11.203, "c": 7.996}, "sites": [["La", "4a", 0, 0, 0], ["La", "8g", 0.2358, 0.2642, 0.25], ["Bi", "4b", 0, 0.5, 0], ["O", "4c", 0, 0.1349, 0.25], ["O", "4c", 0, 0.4314, 0.25], ["O", "4c", 0, 0.8718, 0.25], ["O", "16h", 0.198, 0.3763, 0.5275]], "relaxed_in": "r²SCAN", "starting_structure": "a calculated one from the Alexandria database"}, "values": {"net_doping_per_cm3": [1e+18, 1e+19, 1e+20, 1e+21], "seebeck_coefficient_microvolt_per_K": {"300 K": [637, 439, 246, 92], "600 K": [727, 528, 332, 146], "900 K": [771, 573, 375, 182]}, "seebeck_coefficient_with_scattering_by_density_of_states_microvolt_per_K": {"300 K": [577, 380, 189, 40], "600 K": [664, 466, 270, 88], "900 K": [715, 517, 319, 128]}, "seebeck_coefficient_by_axis_microvolt_per_K": {"a": {"300 K": [630, 432, 239, 81], "600 K": [713, 514, 317, 130], "900 K": [754, 556, 358, 163]}, "b": {"300 K": [664, 466, 273, 116], "600 K": [755, 557, 359, 168], "900 K": [791, 592, 394, 197]}, "c": {"300 K": [618, 420, 226, 75], "600 K": [724, 526, 330, 163], "900 K": [801, 603, 406, 225]}}, "conductivity_over_relaxation_time_1e18_per_ohm_m_s": {"300 K": [0.011, 0.11, 1.1, 9.3], "600 K": [0.0088, 0.088, 0.86, 7.4], "900 K": [0.0066, 0.066, 0.65, 5.7]}, "conductivity_over_relaxation_time_by_axis_1e18_per_ohm_m_s": {"a": {"300 K": [0.022, 0.22, 2.1, 17], "600 K": [0.016, 0.16, 1.5, 13], "900 K": [0.011, 0.11, 1.1, 9.1]}, "b": {"300 K": [0.0081, 0.081, 0.83, 9.0], "600 K": [0.0081, 0.081, 0.81, 7.9], "900 K": [0.0068, 0.068, 0.68, 6.3]}, "c": {"300 K": [0.0035, 0.035, 0.33, 2.2], "600 K": [0.0024, 0.024, 0.23, 1.9], "900 K": [0.0019, 0.019, 0.19, 1.7]}}, "fermi_level_below_the_valence_band_top_eV": {"300 K": [-0.13, -0.07, 0.0, 0.1], "600 K": [-0.32, -0.2, -0.08, 0.07], "900 K": [-0.54, -0.36, -0.18, 0.02]}, "conductivity_mass_in_electron_masses": {"300 K": [2.5, 2.5, 2.6, 3.0], "600 K": [3.2, 3.2, 3.3, 3.8], "900 K": [4.3, 4.3, 4.4, 4.9]}, "seebeck_mass_in_electron_masses": {"300 K": [3.0, 3.0, 3.1, 3.3], "600 K": [3.0, 3.0, 3.0, 2.9], "900 K": [2.9, 2.9, 2.9, 2.7]}, "highest_power_factor_over_relaxation_time_1e10_W_per_m_K2_s": {"300 K": 8.6, "600 K": 16, "900 K": 19}, "doping_at_that_power_factor_per_cm3": {"300 K": 4e+20, "600 K": 7e+20, "900 K": 9e+20}, "seebeck_coefficient_at_that_power_factor_microvolt_per_K": {"300 K": 137, "600 K": 173, "900 K": 188}, "gap_of_these_bands_eV": 1.86}, "ground_state": {"method": "r²SCAN", "program": "dft", "energy_above_hull_meV_per_atom": 0, "magnetic_order": "none"}, "notes_on_the_results": {"notes": ["The bands have a gap of 1.86 eV, against a gap of 1.83 eV without spin–orbit coupling. r²SCAN puts empty f bands too low and filled ones too high, so these results would be unreliable if the narrow f bands of La lay near a band edge, which this calculation doesn't tell.", "Within 0.3 eV of their top, the valence bands have maxima at the zone-boundary point k = (0, 1, 0) (one valley) and at the zone-boundary point k = (0, 1, 0.5) (one valley, 0.07 eV lower). Here k is in the reciprocal axes of the conventional cell. Valleys with a barrier of under 15 meV between them count as one."], "on_the_method": {"known_error": "In our only tests with gaps over 1 eV in r²SCAN, on three oxides and TiCoSb, whose gaps reach 2.2 eV, it fell short of all 14 measured coefficients, typically by a third."}}, "run_times": {"this_property": ["r²SCAN+SOC single point with band energies, 2 runs (22 atoms, 36 k-points): 43 s (bands at 32 k-points) and 1.7 min (bands at 110 k-points) on 16 vCPUs (AMD EPYC).", "BoltzTraP2, band interpolation and Boltzmann transport (22 atoms, 18 bands, 102 irreducible k-points): 4 s on 4 vCPUs (Intel Xeon).", "BoltzTraP2, band interpolation and search for valleys (22 atoms, 18 bands, 102 irreducible k-points): 2 s on 4 vCPUs (Intel Xeon).", "Together these used 39 vCPU-minutes."]}}